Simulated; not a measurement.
{"formula": "Zn2Sc2O5", "space_group": "R3m", "property": "vacancy", "of": {"defect": "Zn vacancy", "site": ["Zn", "3a", 0, 0, 0], "charge": 0}, "method": {"name": "r²SCAN supercell, relaxed in a fixed cell", "program": "dft", "known_error": "In 25 pure metals the vacancy's energy was 0.3 eV from the measured one on average and up to 1.1 eV off, and five vacancies other than O's in compounds with a gap were 0.2 to 1.1 eV too low; no alloy or metallic compound was checked, and of magnetic compounds only two oxides, whose O vacancies were 0.3 and 0.9 eV too high."}, "notes": ["It is in a supercell of 81 atoms that repeats every 10.0 Å.", "In the compound the chemical potential of Zn is at most its element's, and wherever it is lower, the vacancy costs less by as much.", "Only the neutral defect was calculated, though in a crystal with a gap a charged one may cost less.", "An element's sites are numbered in the order in which the structure lists them.", "The remaining notes are on the crystal's structure and ground state.", "The gap in r²SCAN is typically 20 to 30% too narrow, by our tests."], "caution": "Some of these results are doubtful; see the notes after them.", "structure": {"cell": {"a": 3.341, "c": 34.065}, "sites": [["Zn", "3a", 0, 0, 0], ["Zn", "3a", 0, 0, 0.1607], ["Sc", "3a", 0, 0, 0.4138], ["Sc", "3a", 0, 0, 0.5801], ["O", "3a", 0, 0, 0.0808], ["O", "3a", 0, 0, 0.2181], ["O", "3a", 0, 0, 0.3516], ["O", "3a", 0, 0, 0.4765], ["O", "3a", 0, 0, 0.9427]], "relaxed_in": "r²SCAN", "starting_structure": "a calculated one from the Alexandria database"}, "values": {"formation_energy_with_its_atom_put_in_its_element_eV": 6.29, "the_same_with_no_atom_moved_eV": 7.1, "element_as": "hcp Zn (space group P6_3/mmc)", "change_of_net_moment_muB": 2.0}, "ground_state": {"method": "r²SCAN", "program": "dft", "energy_above_hull_meV_per_atom": 106, "magnetic_order": "none"}, "notes_on_the_results": {"notes": ["Of the sites that DFT relaxed, the cheapest is Zn1.", "Relaxing moves the nearest atoms: 4 O by 0.11 to 0.42 Å outwards. The distances that shorten by 0.4 Å or more, to under 3.6 Å, are 3 O–Zn from 3.91 to 3.50 Å.", "The crystal's gap in r²SCAN is 3.04 eV, and the vacancy leaves 2.0 empty states about 0.1 eV above the valence band.", "Many real oxides, nitrides and halides trap a hole on one or two anions beside a cation's vacancy, and a functional without exact exchange tends to spread it. So such a vacancy's empty levels may lie much deeper in the gap, and nothing here shows that it is a shallow acceptor.", "A learned potential (PET-OMat) gave DFT its first guesses, and found no other low minimum by pushing the atoms around this vacancy. From the undistorted crystal, DFT reached the same energy. Four further starting structures for DFT had a new bond between two of the vacancy's anions. Those gave no clearly lower form. Also relaxed: Zn1 from a starting structure with bonded anions, 0.01 eV higher (its largest move is O's 1.02 Å, its shortest new contact is O–O at 1.49 Å and its highest filled level lies about 0.7 eV above the valence band); Zn2 from its first guess, 0.03 eV higher (its largest move is O's 0.40 Å); Zn2 from a starting structure with bonded anions, 0.17 eV higher (its largest move is O's 1.08 Å, its shortest new contact is O–O at 1.49 Å and its highest filled level lies about 0.6 eV above the valence band); Zn1 from a starting structure with bonded anions, 0.51 eV higher; Zn2 from a starting structure with bonded anions, 0.62 eV higher."]}, "run_times": {"this_property": ["The learned potential PET-OMat, relaxations of a supercell with a vacancy (80 atoms, 2 defect positions): 43 s on 16 vCPUs (AMD EPYC).", "r²SCAN relaxation in a fixed cell, 13 runs (9 k-points): from 28 s (80 atoms, 5 steps) to 2.2 min (80 atoms, spin-polarised, 10 steps) on 16 vCPUs (AMD EPYC), summing to 14 min.", "r²SCAN single point, 29 runs (80 atoms): from 26 s (9 k-points, spin-polarised) to 76 s (18 k-points, spin-polarised) on 16 vCPUs (AMD EPYC), summing to 21 min.", "r²SCAN single point, 2 runs (9 atoms): 7 s (81 k-points) and 12 s (162 k-points) on 4 vCPUs (Intel Xeon 6975P-C).", "Together these used 9.4 vCPU-hours.", "Its runs, timed or not, include those on the perfect crystal, but not any shared ones behind its element's energy."]}}